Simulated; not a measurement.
{"series": "As in place of Se at the dislocations of ZnSe", "what_changes": "the dislocation", "about": "These values are gathered from the members' own records, and the series may have further members that aren't given here. A pair of members is compared in the methods that have both. The methods disagree on it if two put it in opposite orders, each by more than any stated margin, and it's otherwise too close to tell if one is within that margin. Signs are counted likewise. A percentage is null where the mean size is within the margin. Agreement between methods doesn't show that they're right.", "quantities": [{"quantity": "the binding energy at the best place found, with the Fermi level at mid-gap unless a note says otherwise, in eV (positive for attraction)", "methods_and_checks": ["Plane-wave PAW DFT, on periodic arrays of dislocations 1 to 4 nm apart. r²SCAN relaxed the structures, and the other methods are single points. This kind of calculation missed its small check against measurements. In Si, r²SCAN binds neutral O 44% and neutral B 90% more strongly than measured, and neutral Au 53% more weakly, though measurements average over sites. A weaker check of sites, mostly against images of nitride alloys, passed with 9 of 10: in eight cases in GaN, AlN and diamond (four from one experiment) r²SCAN puts the solute on the observed side of the core, as its size alone would, and in GaN it picks the dislocation that gathers more Al, but not the one that gathers more Mg. Binding energies in other hosts, and the charge levels, are unchecked."], "members": [{"member": "30° Shockley partial (Se core)", "note": "Its charge is +1 at the core and −1 in the perfect crystal. Its record lists doubts.", "r²SCAN": 0.8}, {"member": "30° Shockley partial (Zn core)", "note": "Its charge is −1 at the core and −1 in the perfect crystal. Its record lists doubts."}, {"member": "perfect screw dislocation (glide set)", "note": "Its charge is +1 at the core and −1 in the perfect crystal.", "r²SCAN": 0.1, "HSE06": 0.42, "dielectric-dependent r²SCAN hybrid": 0.22}]}]}